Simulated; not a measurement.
{"formula": "Ti2V2W3", "space_group": "R-3m", "property": "relaxed structure and formation energy", "method": {"name": "r²SCAN", "program": "our DFT code", "known_error": "On magnetic metals in our tests, it missed measured formation enthalpies by 0.08 eV per atom and volumes by 2% on average. Its competing phases and elements may have used any of our builds. Put on one zero, their energies agreed within 0.13 meV per atom in nine of ten, but about one magnetic run in fifty ended in another state."}, "notes": ["A learned potential took the relaxation's first steps, and DFT finished it. No distortion of lower symmetry was looked for, except any that an order of spins or orbitals brings, so the crystal may be unstable against one.", "The values with spin–orbit coupling rest on a further run, with no atom moved and the spins started along c. All the others leave it out. In our tests on six compounds, our DFT code and VASP differed by 0.01 eV per atom on average in the coupling's effect on the formation energy.", "The hull is built from a list of measured and predicted phases of these elements, in the same method. Most of those were relaxed by a learned potential and then loosely by DFT, which in a few left the potential's cell as it was.", "In our tests the cohesive energies of 22 transition metals missed by 0.4 eV per atom on average, and a compound carries its elements' errors in proportion.", "The states at the Fermi level are averaged over about 0.1 eV.", "A label such as W1 counts that element's sites, in the structure's order.", "The formation energy is relative to ω-Ti (lower in r²SCAN than its usual form), bcc V and bcc W.", "Our list of phases has no other structure of this formula, so none was compared.", "r²SCAN can give a metal moments that are too large, or that the real one lacks, and can choose the wrong order."], "structure": {"cell": {"a": 4.418, "c": 19.139}, "sites": [["Ti", "6c", 0, 0, 0.4252], ["V", "6c", 0, 0, 0.2866], ["W", "3a", 0, 0, 0], ["W", "6c", 0, 0, 0.1451]], "relaxed_in": "r²SCAN", "before_relaxation": {"source": "a calculated one from the Alexandria database", "space_group": "R-3m", "cell": {"a": 4.447, "c": 18.93}, "sites": [["Ti", "6c", 0, 0, 0.4249], ["V", "6c", 0, 0, 0.2868], ["W", "3a", 0, 0, 0], ["W", "6c", 0, 0, 0.1449]]}}, "values": {"formation_energy_eV_per_atom": -0.044, "energy_above_hull_meV_per_atom": 22, "cohesive_energy_eV_per_atom": 6.13, "band_gap_eV": 0.0, "states_at_fermi_level_per_eV_per_atom": 0.87, "unenhanced_sommerfeld_coefficient_mJ_per_K2_per_mol_of_atoms": 2.05, "density_g_per_cm3": 11.53, "volume_Å3_per_atom": 15.41, "magnetic_order": "ferromagnetic", "kind_of_order_is_decided_in_this_method": true, "net_moment_μB_per_formula_unit": 3.23, "formation_energy_with_spin_orbit_eV_per_atom": -0.032, "band_gap_with_spin_orbit_eV": 0.0, "states_at_fermi_level_with_spin_orbit_per_eV_per_atom": 0.91, "dimensions_of_bonding": 3, "is_polar": false, "nearest_neighbours_Å": {"Ti–V": 2.65, "W–W": 2.68, "V–W": 2.7}, "neighbours": {"Ti": "4 V (1 at 2.65 and 3 at 2.69 Å), 9 W (3 at 2.75, 3 at 3.10 and 3 at 3.15 Å) and 1 Ti at 2.86 Å", "V": "4 Ti (1 at 2.65 and 3 at 2.69 Å), 7 W (3 at 2.70, 1 at 2.71 and 3 at 3.17 Å) and 3 V at 3.11 Å", "W1": "6 V at 2.70 Å, 2 W at 2.78 Å and 6 Ti at 3.10 Å", "W2": "4 W (3 at 2.68 and 1 at 2.78 Å), 4 V (1 at 2.71 and 3 at 3.17 Å) and 6 Ti (3 at 2.75 and 3 at 3.15 Å)"}, "lowest_mixture_of_other_formulas": [{"formula": "V4W5", "space_group": "C2/m", "share_of_atoms": 0.429, "formation_energy_eV_per_atom": -0.09, "structure_is_from": "OQMD"}, {"formula": "VW2", "space_group": "I4/mmm", "share_of_atoms": 0.286, "formation_energy_eV_per_atom": -0.096, "structure_is_from": "OQMD"}, {"formula": "Ti", "share_of_atoms": 0.286}], "energy_above_that_mixture_meV_per_atom": 22}, "run_times": {"relaxation_and_ground_state": ["The learned potential PET-OMat, first guess at the structure, which DFT may not use (7 atoms): 9 s on 4 vCPUs (AMD EPYC).", "Our DFT code, r²SCAN single point, 2 runs (7 atoms, spin-polarised): 12 s (108 k-points) and 19 s (320 k-points, light settings) on 4 vCPUs (AMD EPYC).", "Our DFT code, r²SCAN relaxation, 7 runs (spin-polarised): from 9 s (7 atoms, 392 k-points, 6 steps) to 69 s (14 atoms, 432 k-points, 6 steps) on 16 vCPUs (AMD EPYC), summing to 3.2 min.", "Our DFT code, r²SCAN single point, 14 runs: from 7 s (7 atoms, 320 k-points, light settings) to 32 s (7 atoms, 864 k-points, spin-polarised) on 4 vCPUs (AMD EPYC), summing to 4.0 min.", "Our DFT code, r²SCAN single point, 11 runs (spin-polarised): from 12 s (14 atoms, 196 k-points, light settings) to 36 s (28 atoms, 128 k-points, light settings) on 16 vCPUs (AMD EPYC), summing to 3.6 min.", "Our DFT code, r²SCAN single point with band energies (7 atoms, 864 k-points, bands at 213 k-points, spin-polarised): 15 s on 16 vCPUs (AMD EPYC).", "Our DFT code, r²SCAN single point with density of states (7 atoms, 196 k-points, 1,568-point k-mesh for the density of states, spin-polarised): 11 s on 16 vCPUs (AMD EPYC).", "Our DFT code, r²SCAN+SOC single point with density of states (7 atoms, 196 k-points, 1,568-point k-mesh for the density of states): 22 s on 16 vCPUs (AMD EPYC).", "Together these used 2.4 vCPU-hours."]}}